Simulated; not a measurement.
{"formula": "La2NiAuN", "space_group": "P4/mmm", "property": "magnetic moments under pressure", "method": {"name": "r²SCAN, from cells of slightly less and more volume with the shape and atoms relaxed, at 0 K", "program": "dft", "known_error": "In our tests of r²SCAN on three strongly magnetic metals, the net moment's fall with pressure was within 12% of the measured one in two of them, but three times too small in YFe₂, and in 29 crystals whose d ln m/d ln V was 1 or more, another meta-GGA found no magnetic order in half, and typically differed by a factor of two in the rest."}, "notes": ["The values leave out spin–orbit coupling."], "caution": "The crystal's structure or ground state is in some doubt; see the notes after the results.", "structure": {"cell": {"a": 5.249, "c": 3.709}, "sites": [["La", "2e", 0, 0.5, 0.5], ["Ni", "1a", 0, 0, 0], ["Au", "1c", 0.5, 0.5, 0], ["N", "1b", 0, 0, 0.5]], "relaxed_in": "r²SCAN", "starting_structure": "a calculated one from the Alexandria database"}, "values": {"log_moment_slope_with_log_volume": 2.38, "hydrostatic_bulk_modulus_GPa": 101}, "ground_state": {"method": "r²SCAN", "program": "dft", "energy_above_hull_meV_per_atom": 108, "magnetic_order": "ferromagnetic"}, "notes_on_the_results": {"notes": ["With 2% less and more volume (steps of 0.02 in ln V), and the shape and atoms relaxed, in the same magnetic order, the pressure changes by +2.10 and −1.93 GPa, which is a bulk modulus of 101 GPa. Each 1% of volume changes a by 0.39% and c by 0.21%.", "The integral of the spin density's size, which is 0.18 μB per atom, changes by −4.50% when squeezed and by +5.01% when stretched, so d ln m/d ln V is 2.38. The net moment changes by −0.025 and +0.029 μB per formula unit.", "The remaining notes are on the crystal's structure and ground state.", "DFT often gives a metal weak moments that the real one lacks, so this one's may not be real."]}, "run_times": {"this_property": ["r²SCAN relaxation in a fixed cell, 5 runs (5 atoms, 882 k-points, spin-polarised, 1 step): 6 to 7 s each on 16 vCPUs (AMD EPYC), summing to 31 s."]}}